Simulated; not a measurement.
{"formula": "Si2Se", "space_group": "Cmcm", "property": "point defect", "of": {"defect": "P on Se's site"}, "method": {"name": "r²SCAN+rVV10 supercell at one k-point, searched from several starting structures in PBEsol, corrected for its size, and set against HSE06's band edges", "program": "VASP 6.6.1, with our DFT code for the band edges and the permittivity, and pydefect 0.10.1 for the correction", "known_error": "Twenty-four acceptors' levels were 0.26 eV from measured ones on average, and mostly too deep; formation energies were 0.5 eV off for Schottky and Frenkel pairs, nearly all in halides, and a like calculation of neutral oxygen vacancies was 0.8 eV off; those tests had no host whose gap r²SCAN closes."}, "notes": ["Charges from +1 to −1 were calculated, in a supercell of 54 atoms whose images lie 10.8 Å apart. There, at one mean-value k-point, away from Γ, VASP relaxed nine defect structures with PBEsol, and then, with r²SCAN+rVV10, the best at each charge that the defect held. A relaxation stops, often at its first step in the second functional, once it is predicted to gain under 4 meV more in the first or 8 meV in the second, and that gain is counted. One that runs out of steps may have up to 50 meV left. The size correction (after Kumagai and Oba) uses a static permittivity of 7.0 to 10.6 by axis, from our DFT code's perturbation theory with r²SCAN. That functional gives this crystal a direct gap of only 0.07 eV, so the permittivity is a rough one, from a coarse k-mesh that avoids the points of high symmetry.", "Only the nearest neighbours are listed, so longer bonds may be left out."], "caution": "Some of these results are doubtful; see the notes after them.", "values": {"host_band_gap_eV": 0.5, "stable_charges": [0, -1], "transition_levels": [{"charges": "0/-1", "above_valence_band_eV": 0.24, "below_conduction_band_eV": 0.26}], "formation_energy_with_fermi_level_at_valence_band_top_eV": {"+1": 1.66, "0": 1.02, "-1": 1.26}, "formation_energy_with_fermi_level_in_mid_gap_eV": 1.01, "growth_for_these_energies": {"favours_the_defect": "most", "chemical_potentials_from_elements_at_0_K_eV": {"P": -0.34, "Se": -0.76}, "in_equilibrium_with": ["the phases into which the crystal would decompose, in its place", "elemental Si", "solid SiSe₂ (structure by analogy)", "solid SiP from the Materials Project"]}, "unpaired_electrons": {"0": 1, "-1": 0}, "capture_of_a_carrier": {"charge_before": 0, "captures": "electron", "zero_phonon_line_eV": 0.26, "relaxation_energy_eV": 0.18, "mean_phonon_energy_meV": 35, "huang_rhys_factor": 5.3, "classical_barrier_to_nonradiative_capture_eV": 0.01, "emission_peak_if_radiative_eV": null, "emission_width_at_300_K_eV": null}}, "structure": {"cell": {"a": 3.909, "b": 19.45, "c": 3.606}, "sites": [["Si", "4c", 0, 0.0371, 0.25], ["Si", "4c", 0, 0.6048, 0.25], ["Se", "4c", 0, 0.3201, 0.25]], "relaxed_in": "r²SCAN+rVV10", "starting_structure": "a calculated one from the Alexandria database"}, "ground_state": {"method": "r²SCAN+rVV10", "program": "our DFT code", "energy_above_hull_meV_per_atom": 53, "magnetic_order": "none"}, "notes_on_the_results": {"notes": ["Aligned by the mean electrostatic potential, HSE06's valence-band top lies 0.28 eV below r²SCAN+rVV10's, and its conduction-band bottom 0.18 eV above r²SCAN+rVV10's, whose gap is 0.04 eV with the supercell's settings. Since its bands meet or nearly do, r²SCAN+rVV10's edges needn't be the same states as HSE06's, so whatever rests on them is rough. Unless it is said below, a deep level stays put while those edges move, so its depth changes by that edge's shift.", "At a charge of −1, it has 2 Si at 2.20 Å, where Se had 2 Si at 2.32 Å. At a charge of 0, with one unpaired electron and 62% of the atoms' spin on one P, it has 2 Si at 2.25 Å, where Se had 2 Si at 2.32 Å.", "At a charge of +1 it or the atoms near it can rearrange, but the best such structure that was found misses being stable by 0.63 eV where it comes nearest: it has 2 Si at 2.33 Å and 1 Se at 2.43 Å, where Se had 2 Si at 2.32 Å, and lies 0.7 Å off the site, and one Se atom has moved 0.8 Å towards the defect's site.", "These energies put the crystal 53 meV per atom above its competing phases of other formulas, so it is taken as level with them, which narrows the chemical potentials' range or fixes them.", "At a charge of 0 the defect can capture an electron from the conduction-band bottom, which frees 0.26 eV. The atoms then move, by 2.6 amu^½ Å in mass-weighted distance, and give 0.18 eV to phonons, so the emission peaks at 0.08 eV. Of that relaxation, 0.03 eV is the correction for the cell's size, mostly for the ions' polarisation beyond it. The motion and its forces are only those within the cell. By the forces that set off that motion, the phonons' mean energy is 35 meV, and so the Huang–Rhys factor is 5.3. That makes the band 0.19 eV wide at half its height in the cold, and 0.25 eV at 300 K. The two states' parabolas cross 0.01 eV up, which is the classical barrier to capture without light. Any error in HSE06's gap passes into these energies. Stiff modes rule the phonons' mean energy, so the Huang–Rhys factor is a lower bound. By these energies so much of what the capture frees goes to phonons that it would hardly give light, so its peak and width are only for information. In our tests in GaN, this method's emission peaks were 0.15 to 0.9 eV too low.", "No growth is in equilibrium with so unstable a crystal. Its own atoms' chemical potentials are on average 0.05 eV higher than those that are used, and one element's may be many times that, which would shift the formation energies, but not the levels.", "The remaining notes are on the crystal's structure and ground state.", "The ground state's bands, in r²SCAN+rVV10, touch or overlap only slightly, and that functional can close a real gap."]}, "run_times": {"this_property": ["Our DFT code, r²SCAN single point, 2 runs (6 atoms): 5 s (80 k-points) and 9 s (640 k-points) on 4 vCPUs (AMD EPYC).", "Our DFT code, r²SCAN single point with band energies (6 atoms, 320 k-points, bands at 288 k-points): 5 s on 16 vCPUs (AMD EPYC).", "Our DFT code, r²SCAN single point with band energies (6 atoms, 320 k-points, bands at 4 k-points): 6 s on 4 vCPUs (AMD EPYC).", "Our DFT code, HSE06 single point with band energies, 2 runs (6 atoms, 100 k-points): 16 s (bands at 1 k-point) and 37 s (bands at 4 k-points) on 16 vCPUs (AMD EPYC).", "Our DFT code, r²SCAN single point with band energies (6 atoms, 160 k-points, bands at 4 k-points): 11 s on 4 vCPUs (Intel Xeon Platinum 8124M).", "Our DFT code, r²SCAN DFPT permittivity and Born charges with their ground state (6 atoms, 60 k-points): 2.5 min on 4 vCPUs (Intel Xeon 6975P-C).", "Our DFT code, r²SCAN DFPT Γ-point phonons with their ground state (6 atoms, 60 k-points): 5.3 min on 4 vCPUs (Intel Xeon Platinum 8488C).", "pydefect, finite-size charge corrections, 10 runs: 1 to 5 s each on 4 vCPUs, summing to 34 s.", "Its runs, timed or not, include those on the perfect crystal, and any on an element, but not those behind its hull of competing phases."]}}